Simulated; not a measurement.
{"formula": "LiOH", "space_group": "P4/nmm", "property": "relaxed structure and ground state", "method": {"name": "optB88-vdW", "program": "VASP 6.6.1", "in_general": "The crystal is relaxed with density functional theory in VASP, a plane-wave PAW code, using optB88-vdW, a nonlocal van der Waals functional, with spin. DFT starts from a learned potential's guess (PET-MAD or PET-OMat) where that lies near the starting structure, and from the starting structure too where the guess goes far. A few collinear magnetic orders are tried wherever a moment survives, and the relaxation keeps the starting symmetry unless such an order lowers it. All this is at 0 K, for perfectly ordered crystals, without zero-point energy, spin–orbit coupling or a Hubbard U. VASP gives the energies, forces and stresses, and our own optimiser moves the atoms and the cell, with the stress corrected for the finite cutoff."}, "structure": {"origin_choice": 2, "cell": {"a": 3.527, "c": 4.278}, "sites": [["Li", "2a", 0.75, 0.25, 0], ["O", "2c", 0.25, 0.25, 0.1994], ["H", "2c", 0.25, 0.25, 0.4259]], "relaxed_in": "optB88-vdW", "starting_structure": "a measured one from the Crystallography Open Database", "before_relaxation": {"space_group": "P4/nmm", "origin_choice": 2, "cell": {"a": 3.546, "c": 4.334}, "sites": [["Li", "2a", 0.75, 0.25, 0], ["O", "2c", 0.25, 0.25, 0.1941], ["H", "2c", 0.25, 0.25, 0.4072]]}}, "values": {"volume_Å3_per_atom": 8.87, "density_g_per_cm3": 1.49, "formation_energy_eV_per_atom": -1.672, "band_gap_eV": 4.23, "least_direct_gap_eV": 4.23, "magnetic_order": "none"}, "measured": ["Measured at an unlisted temperature: a = 3.546 Å and c = 4.334 Å (Wyckoff, Crystal Structures, volume 1, 1963; COD 9008958). The relaxed volume is 2.4% smaller. In the measured cell, the relaxed fractional coordinates put every atom within 0.09 Å of its measured place."], "notes_on_the_results": {"notes": ["Relaxed LiOH: space group P4/nmm, 6 atoms in the primitive cell, 8.87 Å³ per atom, 1.49 g/cm³", "Neighbours: Li has 4 O at 1.96 Å [LiO₄, with angles of 101 and 128°]. O has 1 H at 0.97 Å and 4 Li at 1.96 Å. H has 1 O at 0.97 Å, and faces 4 O at 2.96 Å (O–H···O 123°, beyond van der Waals contact). The shortest Li–Li distance is 2.49 Å.", "The strongest bonds, judged by their lengths, form layers, and the shortest contact between those is H–H at 2.57 Å. Between atoms other than H it is O–O at 3.58 Å.", "Formation energy: −1.672 eV per atom, from bcc Li (space group Im-3m), O₂ molecules and H₂ molecules.", "Magnetism: no moments survive from a start with parallel spins.", "Band gap (optB88-vdW): 4.23 eV, direct, at Γ."]}, "run_times": {"this_calculation": ["VASP, optB88-vdW single point (6 atoms, 5×5×5 k-mesh, spin-polarised, light settings): 18 s on 16 vCPUs (AMD EPYC).", "The learned potential PET-OMat, finite-difference Hessian to precondition DFT's relaxation, 2 runs (6 atoms): 10 to 11 s each on 4 vCPUs (AMD EPYC).", "VASP, optB88-vdW relaxation, 2 runs (6 atoms): 27 s (5×5×5 k-mesh, 4 steps) and 35 s (360 k-points, 3 steps) on 16 vCPUs.", "VASP, optB88-vdW single point with band energies (6 atoms, 192 k-points, bands at 126 k-points): 28 s on 16 vCPUs (Intel Xeon).", "Together these used 30 vCPU-minutes."]}}